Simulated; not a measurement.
{"series": "On fluorinated monoclinic ZrO₂(-111), with 18.0 F per nm², one Zr atom takes one CH₃ after another", "what_changes": "their number", "about": "These values are gathered from the members' own records, and the series may have further members that aren't given here. A pair of members is compared in the methods that have both. The methods disagree on it if two put it in opposite orders, each by more than any stated margin, and it's otherwise too close to tell if one is within that margin. Signs are counted likewise. A percentage is null where the mean size is within the margin. Agreement between methods doesn't show that they're right.", "quantities": [{"quantity": "the energy to take up the last ligand from its acid, in eV", "methods_and_checks": ["A model of a step in thermal atomic layer etching. Materials and reagents are varied systematically, so this pair needn't be a known or workable etch. Each value is the energy of its equation's right side less the left, so a large positive one is a very unfavourable step. What isn't in square brackets is a gas. Each gas is the one written molecule, though some would condense or form dimers, as those of Al and Ga do strongly. Plane-wave PAW DFT, with no zero-point terms. Learned potentials proposed the structures, r²SCAN+rVV10 converged them, and any other method is a single point on those. RPBE has no dispersion term, so can put a state that dispersion binds, as it does a large adsorbed molecule, far too high. This sort missed our check against the temperatures at which chlorosilanes and TiCl₄ begin to etch fluoride powders, which tests only an order. Over 17 cases, the energy of an atom's whole removal from one flat face in r²SCAN+rVV10 put 28 of 38 like pairs (74%) in the measured order, where the mark was 75% and chance gives 50%. Those cases rest on seven slabs, and no other ligand or sort of surface was tested. With two or more ligands on the atom, one search alone can miss a far lower form. "], "members": [{"member": "1", "note": "[surface] + CH₄ → [Zr with 1 CH₃] + HF. It starts from a rebuilt surface, 0.85 eV below the prepared one in r²SCAN+rVV10, in which the Zr atom has already come out onto the surface, 6.4 Å from its site, and has 6 F as neighbours. An O and an F have also traded sites 8 Å from that atom, which gives 0.2 eV of that gain. With 1 CH₃, 1 of the surface's own O has changed site. That state's energy includes this, on which the methods can differ much. With 1 CH₃, the Zr atom has moved 6.4 Å from its place in the rebuilt surface. The whole face can rebuild to a lower form. Its own record lists a doubt.", "r²SCAN+rVV10": 2.4, "HSE06-D3(BJ)": 2.33, "rev-vdW-DF2": 2.55, "RPBE": 3.36, "ωB97M-V": 2.32}, {"member": "2", "note": "[Zr with 1 CH₃] + CH₄ → [Zr with 2 CH₃] + HF. It starts from a rebuilt surface, 0.85 eV below the prepared one in r²SCAN+rVV10, in which the Zr atom has already come out onto the surface, 6.4 Å from its site, and has 6 F as neighbours. An O and an F have also traded sites 8 Å from that atom, which gives 0.2 eV of that gain. With 1 CH₃, 1 of the surface's own O has changed site. That state's energy includes this, on which the methods can differ much. With 1 CH₃, the Zr atom has moved 6.4 Å from its place in the rebuilt surface. With 2 CH₃, a form with a ligand on a neighbouring atom may lie lower. With 2 CH₃, 1 of the surface's own O has changed site. That state's energy includes this, on which the methods can differ much. With 2 CH₃, the Zr atom has moved 6.4 Å from its place in the rebuilt surface. The whole face can rebuild to a lower form. Its own record lists a doubt.", "r²SCAN+rVV10": 2.47, "HSE06-D3(BJ)": 2.31, "rev-vdW-DF2": 2.42, "RPBE": 2.48, "ωB97M-V": 2.39}, {"member": "3", "note": "[Zr with 2 CH₃] + CH₄ → [Zr with 3 CH₃] + HF. It starts from a rebuilt surface, 0.85 eV below the prepared one in r²SCAN+rVV10, in which the Zr atom has already come out onto the surface, 6.4 Å from its site, and has 6 F as neighbours. An O and an F have also traded sites 8 Å from that atom, which gives 0.2 eV of that gain. With 2 CH₃, a form with a ligand on a neighbouring atom may lie lower. With 2 CH₃, 1 of the surface's own O has changed site. That state's energy includes this, on which the methods can differ much. With 2 CH₃, the Zr atom has moved 6.4 Å from its place in the rebuilt surface. With 3 CH₃, a form with a ligand on a neighbouring atom may lie lower. With 3 CH₃, 1 of the surface's own O has changed site. That state's energy includes this, on which the methods can differ much. With 3 CH₃, the Zr atom has moved 6.4 Å from its place in the rebuilt surface. The whole face can rebuild to a lower form. Its own record lists a doubt.", "r²SCAN+rVV10": 2.63, "HSE06-D3(BJ)": 2.43, "rev-vdW-DF2": 2.52, "ωB97M-V": 2.55}, {"member": "4", "note": "[Zr with 3 CH₃] + CH₄ → [Zr with 4 CH₃] + HF. It starts from a rebuilt surface, 0.85 eV below the prepared one in r²SCAN+rVV10, in which the Zr atom has already come out onto the surface, 6.4 Å from its site, and has 6 F as neighbours. An O and an F have also traded sites 8 Å from that atom, which gives 0.2 eV of that gain. With 3 CH₃, a form with a ligand on a neighbouring atom may lie lower. With 3 CH₃, 1 of the surface's own O has changed site. That state's energy includes this, on which the methods can differ much. With 3 CH₃, the Zr atom has moved 6.4 Å from its place in the rebuilt surface. With 4 CH₃, a form with a ligand on a neighbouring atom may lie lower. With 4 CH₃, 1 of the surface's own O has changed site. That state's energy includes this, on which the methods can differ much. With 4 CH₃, the Zr atom has moved 6.3 Å from its place in the rebuilt surface. The whole face can rebuild to a lower form. Its own record lists a doubt.", "r²SCAN+rVV10": 2.76, "HSE06-D3(BJ)": 2.58, "rev-vdW-DF2": 2.64, "ωB97M-V": 2.72}]}, {"quantity": "the energy for the atom to leave with its ligands, in eV", "methods_and_checks": ["A model of a step in thermal atomic layer etching. Materials and reagents are varied systematically, so this pair needn't be a known or workable etch. Each value is the energy of its equation's right side less the left, so a large positive one is a very unfavourable step. What isn't in square brackets is a gas. Each gas is the one written molecule, though some would condense or form dimers, as those of Al and Ga do strongly. Plane-wave PAW DFT, with no zero-point terms. Learned potentials proposed the structures, r²SCAN+rVV10 converged them, and any other method is a single point on those. RPBE has no dispersion term, so can put a state that dispersion binds, as it does a large adsorbed molecule, far too high. This sort missed our check against the temperatures at which chlorosilanes and TiCl₄ begin to etch fluoride powders, which tests only an order. Over 17 cases, the energy of an atom's whole removal from one flat face in r²SCAN+rVV10 put 28 of 38 like pairs (74%) in the measured order, where the mark was 75% and chance gives 50%. Those cases rest on seven slabs, and no other ligand or sort of surface was tested. With two or more ligands on the atom, one search alone can miss a far lower form. "], "members": [{"member": "1", "note": "[Zr with 1 CH₃] → [vacancy] + ZrF₃(CH₃). It starts from a rebuilt surface, 0.85 eV below the prepared one in r²SCAN+rVV10, in which the Zr atom has already come out onto the surface, 6.4 Å from its site, and has 6 F as neighbours. An O and an F have also traded sites 8 Å from that atom, which gives 0.2 eV of that gain. With 1 CH₃, 1 of the surface's own O has changed site. That state's energy includes this, on which the methods can differ much. With 1 CH₃, the Zr atom has moved 6.4 Å from its place in the rebuilt surface. The whole face can rebuild to a lower form. Its own record lists a doubt.", "r²SCAN+rVV10": 2.64, "HSE06-D3(BJ)": 2.4, "rev-vdW-DF2": 1.88, "RPBE": -0.15, "ωB97M-V": 2.71}, {"member": "2", "note": "[Zr with 2 CH₃] → [vacancy] + ZrF₂(CH₃)₂. It starts from a rebuilt surface, 0.85 eV below the prepared one in r²SCAN+rVV10, in which the Zr atom has already come out onto the surface, 6.4 Å from its site, and has 6 F as neighbours. An O and an F have also traded sites 8 Å from that atom, which gives 0.2 eV of that gain. With 2 CH₃, a form with a ligand on a neighbouring atom may lie lower. With 2 CH₃, 1 of the surface's own O has changed site. That state's energy includes this, on which the methods can differ much. With 2 CH₃, the Zr atom has moved 6.4 Å from its place in the rebuilt surface. The whole face can rebuild to a lower form. Its own record lists a doubt.", "r²SCAN+rVV10": 2.65, "HSE06-D3(BJ)": 2.45, "rev-vdW-DF2": 1.89, "RPBE": -0.2, "ωB97M-V": 2.76}, {"member": "3", "note": "[Zr with 3 CH₃] → [vacancy] + ZrF(CH₃)₃. It starts from a rebuilt surface, 0.85 eV below the prepared one in r²SCAN+rVV10, in which the Zr atom has already come out onto the surface, 6.4 Å from its site, and has 6 F as neighbours. An O and an F have also traded sites 8 Å from that atom, which gives 0.2 eV of that gain. With 3 CH₃, a form with a ligand on a neighbouring atom may lie lower. With 3 CH₃, 1 of the surface's own O has changed site. That state's energy includes this, on which the methods can differ much. With 3 CH₃, the Zr atom has moved 6.4 Å from its place in the rebuilt surface. The whole face can rebuild to a lower form. Its own record lists a doubt.", "r²SCAN+rVV10": 2.59, "HSE06-D3(BJ)": 2.46, "rev-vdW-DF2": 1.9, "ωB97M-V": 2.73}, {"member": "4", "note": "[Zr with 4 CH₃] → [vacancy] + Zr(CH₃)₄. It starts from a rebuilt surface, 0.85 eV below the prepared one in r²SCAN+rVV10, in which the Zr atom has already come out onto the surface, 6.4 Å from its site, and has 6 F as neighbours. An O and an F have also traded sites 8 Å from that atom, which gives 0.2 eV of that gain. With 4 CH₃, a form with a ligand on a neighbouring atom may lie lower. With 4 CH₃, 1 of the surface's own O has changed site. That state's energy includes this, on which the methods can differ much. With 4 CH₃, the Zr atom has moved 6.3 Å from its place in the rebuilt surface. The whole face can rebuild to a lower form. Its own record lists a doubt.", "r²SCAN+rVV10": 2.4, "HSE06-D3(BJ)": 2.34, "rev-vdW-DF2": 1.78, "ωB97M-V": 2.56}]}, {"quantity": "the energy of the whole removal from this site, in eV", "methods_and_checks": ["A model of a step in thermal atomic layer etching. Materials and reagents are varied systematically, so this pair needn't be a known or workable etch. Each value is the energy of its equation's right side less the left, so a large positive one is a very unfavourable step. What isn't in square brackets is a gas. Each gas is the one written molecule, though some would condense or form dimers, as those of Al and Ga do strongly. Plane-wave PAW DFT, with no zero-point terms. Learned potentials proposed the structures, r²SCAN+rVV10 converged them, and any other method is a single point on those. RPBE has no dispersion term, so can put a state that dispersion binds, as it does a large adsorbed molecule, far too high. This sort missed our check against the temperatures at which chlorosilanes and TiCl₄ begin to etch fluoride powders, which tests only an order. Over 17 cases, the energy of an atom's whole removal from one flat face in r²SCAN+rVV10 put 28 of 38 like pairs (74%) in the measured order, where the mark was 75% and chance gives 50%. Those cases rest on seven slabs, and no other ligand or sort of surface was tested. With two or more ligands on the atom, one search alone can miss a far lower form. "], "members": [{"member": "1", "note": "[surface] + CH₄ → [vacancy] + ZrF₃(CH₃) + HF. It starts from a rebuilt surface, 0.85 eV below the prepared one in r²SCAN+rVV10, in which the Zr atom has already come out onto the surface, 6.4 Å from its site, and has 6 F as neighbours. An O and an F have also traded sites 8 Å from that atom, which gives 0.2 eV of that gain. The whole face can rebuild to a lower form. Its own record lists a doubt.", "r²SCAN+rVV10": 5.04, "HSE06-D3(BJ)": 4.72, "rev-vdW-DF2": 4.43, "RPBE": 3.21, "ωB97M-V": 5.04}, {"member": "2", "note": "[surface] + 2 CH₄ → [vacancy] + ZrF₂(CH₃)₂ + 2 HF. It starts from a rebuilt surface, 0.85 eV below the prepared one in r²SCAN+rVV10, in which the Zr atom has already come out onto the surface, 6.4 Å from its site, and has 6 F as neighbours. An O and an F have also traded sites 8 Å from that atom, which gives 0.2 eV of that gain. The whole face can rebuild to a lower form. Its own record lists a doubt.", "r²SCAN+rVV10": 7.53, "HSE06-D3(BJ)": 7.09, "rev-vdW-DF2": 6.87, "RPBE": 5.64, "ωB97M-V": 7.47}, {"member": "3", "note": "[surface] + 3 CH₄ → [vacancy] + ZrF(CH₃)₃ + 3 HF. It starts from a rebuilt surface, 0.85 eV below the prepared one in r²SCAN+rVV10, in which the Zr atom has already come out onto the surface, 6.4 Å from its site, and has 6 F as neighbours. An O and an F have also traded sites 8 Å from that atom, which gives 0.2 eV of that gain. The whole face can rebuild to a lower form. Its own record lists a doubt.", "r²SCAN+rVV10": 10.09, "HSE06-D3(BJ)": 9.53, "rev-vdW-DF2": 9.39, "RPBE": 8.14, "ωB97M-V": 9.99}, {"member": "4", "note": "[surface] + 4 CH₄ → [vacancy] + Zr(CH₃)₄ + 4 HF. It starts from a rebuilt surface, 0.85 eV below the prepared one in r²SCAN+rVV10, in which the Zr atom has already come out onto the surface, 6.4 Å from its site, and has 6 F as neighbours. An O and an F have also traded sites 8 Å from that atom, which gives 0.2 eV of that gain. The whole face can rebuild to a lower form. Its own record lists a doubt.", "r²SCAN+rVV10": 12.66, "HSE06-D3(BJ)": 11.98, "rev-vdW-DF2": 11.92, "RPBE": 10.66, "ωB97M-V": 12.54}], "agreement": {"margin": 0.03, "all methods but RPBE": {"on_each_member's_sign": {"agree": 4, "disagree": 0}, "on_each_pair's_order": {"agree": 6, "disagree": 0}}, "all methods": {"on_each_member's_sign": {"agree": 4, "disagree": 0}, "on_each_pair's_order": {"agree": 6, "disagree": 0}}, "HSE06-D3(BJ) against r²SCAN+rVV10": {"on_each_member's_sign": {"agree": 4, "disagree": 0}, "on_each_pair's_order": {"agree": 6, "disagree": 0}, "mean_difference": -0.5, "mean_absolute_difference_as_percent_of_the_mean_size": 5.7, "mean_absolute_difference_in_changes_between_members_as_percent_of_their_mean_size": 4.7}, "rev-vdW-DF2 against r²SCAN+rVV10": {"on_each_member's_sign": {"agree": 4, "disagree": 0}, "on_each_pair's_order": {"agree": 6, "disagree": 0}, "mean_difference": -0.677, "mean_absolute_difference_as_percent_of_the_mean_size": 7.7, "mean_absolute_difference_in_changes_between_members_as_percent_of_their_mean_size": 1.7}, "ωB97M-V against r²SCAN+rVV10": {"on_each_member's_sign": {"agree": 4, "disagree": 0}, "on_each_pair's_order": {"agree": 6, "disagree": 0}, "mean_difference": -0.07, "mean_absolute_difference_as_percent_of_the_mean_size": 0.8, "mean_absolute_difference_in_changes_between_members_as_percent_of_their_mean_size": 1.6}, "RPBE against r²SCAN+rVV10": {"on_each_member's_sign": {"agree": 4, "disagree": 0}, "on_each_pair's_order": {"agree": 6, "disagree": 0}, "mean_difference": -1.92, "mean_absolute_difference_as_percent_of_the_mean_size": 21.7, "mean_absolute_difference_in_changes_between_members_as_percent_of_their_mean_size": 2.2}}}]}